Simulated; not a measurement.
{"formula": "Mg5ZnGa2", "space_group": "P6_3/mmc", "property": "Bader charges", "method": {"name": "r²SCAN, with Bader's analysis of the density", "program": "our DFT code", "known_error": "In our tests on over 100 crystals, our DFT code's and VASP's mean charges of an element differed by 0.01 e in the median, and by about 0.3 e at most, in perchlorates, where our DFT code's match a calculation with all the electrons."}, "notes": ["Sites are numbered by element in the order of the structure's list, and are given only where an element's atoms differ by 0.05 e or more.", "A Bader charge is not an oxidation state: in a salt it's usually smaller, and in an alloy it also counts how the atoms share the space.", "Our own script averages the atoms' charges, and gives any maximum of the density on a bond between two like atoms of a non-metal or metalloid to those atoms.", "Electrons between the atoms, as in an electride, count as an atom's unless the density has a maximum there."], "values": {"mean_charges_e": {"Mg": 1.43, "Zn": -2.18, "Ga": -2.5}, "charges_of_unlike_sites_e": {"Mg1": 1.36, "Mg2": 1.47, "Mg3": 1.44}, "mean_basin_volumes_Å3": {"Mg": 8.2, "Zn": 34.4, "Ga": 43.3}}, "structure": {"cell": {"a": 4.627, "c": 17.487}, "sites": [["Mg", "2c", "1/3", "2/3", 0.25], ["Mg", "4e", 0, 0, 0.1568], ["Mg", "4f", "1/3", "2/3", 0.0524], ["Zn", "2d", "1/3", "2/3", 0.75], ["Ga", "4f", "1/3", "2/3", 0.6061]], "relaxed_in": "r²SCAN", "starting_structure": "a calculated one from the Alexandria database"}, "ground_state": {"method": "r²SCAN", "program": "our DFT code", "energy_above_hull_meV_per_atom": 52, "magnetic_order": "none"}, "run_times": {"this_property": ["Our DFT code, r²SCAN single point with Bader charges (16 atoms, 363 k-points): 29 s on 4 vCPUs (Intel Xeon)."]}}